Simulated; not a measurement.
{"formula": "UPuO4", "space_group": "R-3m", "property": "magnetic ground state among collinear orders", "method": {"name": "r²SCAN+U (U = 1 eV on uranium)", "program": "dft", "known_error": "On oxides and halides of Ce and uranium we have tested it on only two measured magnets, which are too few to give its error."}, "notes": ["The moments are spins alone, and a site's is that within a sphere whose radius is about 0.4 of its atom's shortest bond.", "A label such as O1 counts that element's sites, in the structure's order.", "The values with spin–orbit coupling rest on a further run, with no atom moved and the spins started along c. All the others leave it out. A small change in an actinide's spin doesn't show that the coupling matters little.", "One compound that might be among its lowest competing phases, U₅PuO₁₂ (structure by analogy, space group C2/m, with 18 atoms in its primitive cell), went uncalculated, so the energy above the hull may be too low.", "A partly filled 5f shell has several states in r²SCAN, and a calculation can end in one that is up to 0.1 eV per atom above the lowest, with another gap and another ranking of the magnetic orders.", "The moments on uranium and plutonium are the spins alone, without the orbital moment, which opposes the spin and is usually as large or larger. The real moments on uranium and plutonium, and their order, may be quite different, or they may vanish.", "r²SCAN puts the filled 5f levels of plutonium too high and the empty ones too low, so the real gap may be much wider than r²SCAN's, as it was by 1.5 to 2 eV in our tests of three dioxides."], "caution": "Some of these results are doubtful; see the notes after them.", "structure": {"cell": {"a": 3.839, "c": 18.856}, "sites": [["U", "3a", 0, 0, 0], ["Pu", "3b", 0, 0, 0.5], ["O", "6c", 0, 0, 0.1256], ["O", "6c", 0, 0, 0.3737]], "relaxed_in": "r²SCAN+U (U = 1 eV on uranium)", "starting_structure": "a calculated one from the Alexandria database"}, "values": {"magnetic_order": "ferromagnetic", "kind_of_order_is_decided_in_this_method": true, "net_moment_μB_per_formula_unit": 6.0, "magnetisation_T": 0.87, "site_moments_μB": {"U": 1.61, "Pu": 3.78, "O1": -0.03, "O2": -0.03}, "with_spin_orbit": {"sizes_of_spin_moments_μB": {"U": 1.5, "Pu": 3.62}, "net_spin_moment_μB_per_formula_unit": 5.73}, "without_it_on_the_same_k_points": {"sizes_of_spin_moments_μB": {"U": 1.61, "Pu": 3.78}, "net_spin_moment_μB_per_formula_unit": 6.0}, "list_of_orders": [{"order": "parallel spins", "energy_meV_per_magnetic_atom": 0}, {"order": "spins opposed in half of the U–U pairs at 3.81 Å, 1/4 of the Pu–U pairs at 3.84 Å, 1/4 of the U–U pairs at 3.86 Å and half of the Pu–U pairs at 5.45 Å", "energy_meV_per_magnetic_atom": 10.6}, {"order": "spins opposed in none of the U–U pairs at 3.81 Å, half of the Pu–U pairs at 3.84 Å, none of the U–U pairs at 3.86 Å and half of the Pu–U pairs at 5.45 Å", "energy_meV_per_magnetic_atom": 19.5}, {"order": "spins opposed in all of the U–U pairs at 3.81 Å, half of the Pu–U pairs at 3.84 Å, half of the U–U pairs at 3.86 Å and all of the Pu–U pairs at 5.45 Å", "energy_meV_per_magnetic_atom": 20}, {"order": "Pu opposed to U (spins opposed in none of the U–U pairs at 3.81 Å, all of the Pu–U pairs at 3.84 Å, none of the U–U pairs at 3.86 Å and all of the Pu–U pairs at 5.45 Å)", "energy_meV_per_magnetic_atom": 47}]}, "ground_state": {"method": "r²SCAN+U", "program": "dft", "energy_above_hull_meV_per_atom": 0}, "notes_on_the_results": {"notes": ["By their coarse meshes of k-points, the list's energies can be several meV off.", "This is the lowest state found from 11 collinear starts. The list's distances and energies, per U or Pu atom, are from rougher runs with fewer k-points, on the structure relaxed from parallel spins. With the two compared states relaxed and with the full k-points, the best other state of short period (spins opposed in none of the U–U pairs at 3.81 Å, half of Pu–U at 3.84 Å, none of U–U at 3.86 Å and half of Pu–U at 5.45 Å) lies 18.1 meV per U or Pu atom higher. An order that turns over less often, as with two layers up and two down, or unevenly, as with one spin in four, lies closer to parallel spins, at +10.6 meV per U or Pu atom with the full k-points, but isn't counted as the best other state. The list leaves out further states, from +21 up. In the list, the state at +47 is a metal.", "An order of the f orbitals strains the crystal by up to 0.9% and shifts atoms by up to 0.02 Å, which is averaged out in the structure that is given. Before that averaging, U has 8 O (4 at 2.32, 2 at 2.37 and 2 at 2.38 Å).", "The electrons with a U may settle in several states, and this is the lowest that a search found in this cell. The orbitals with a U have less symmetry than the starting structure, and the atoms were free to follow."]}}